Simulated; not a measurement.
{"property": "how strain changes a hop's barrier", "host": "wurtzite ZnO", "formula": "ZnO", "defect": "Ca on a site of Zn paired with a vacancy of Zn", "symbol": "Ca_Zn–v_Zn", "method": "Plane-wave PAW DFT, in a supercell of 140 sites with one k-point away from Γ, Gaussian smearing of 0.01 eV and no symmetry, at 0 K and without vibrations, dispersion or spin–orbit coupling. The starts are the lowest form and the highest saddle of the lowest path for long-range travel that a search with elastic bands had found in r²SCAN, without strain and with an older build. That path keeps the vacancy within 4.6 Å of the guest. r²SCAN relaxed the atoms to 0.005 eV/Å without strain, and to 0.01 at each strain of the series. The saddle, to twice those forces, came from a minimum-mode search that tested its curvature and order once but not its ends, and was mostly followed by relaxations across that mode and our own Newton steps along it. HSE06 and PBEsol each moved the atoms again, without strain. Each method has its own lattice and elastic constants, and its cutoff's middle is 570 eV in r²SCAN, 510 eV in HSE06 and 510 eV in PBEsol. Each relaxed cell was searched for lower electronic states. A strained one starts from the unstrained structure and magnetic order, so another form may come lower under strain. Dipoles come from the stress less the perfect supercell's, averaged over the defect's own symmetry. Charged formation energies have Kumagai and Oba's correction, with r²SCAN's static permittivity and its slope in the strain. Their dipoles take the band edge's own slope, in place of the program's estimated offset. A barrier is a plain difference of energies.", "known_error": "This kind missed its check against measurements. The main methods missed five measured migration volumes, all small, by 93% of their mean size on average. Only one was in a host with a gap, germanium, where r²SCAN has the right sign but over twice the size. No saddle's anisotropy was checked. A migration volume can depend on the supercell's size, mostly in oxides and Ge. In r²SCAN a larger supercell changed 13 of 77 migration volumes by over 10% and 0.5 Å³, with a median of 19% among those. Ten of them were among the 32 in oxides, and two among the five in Ge.", "definitions": "Strain and stress are positive in tension. The conventional cell's a lies along x and its b in the plane of x and y, and tensors are listed as xx, yy, zz, yz, xz and xy. The elastic dipole is minus the formation energy's slope in the strain, with the atoms' chemical potentials fixed. The relaxation volume is that energy's slope in the pressure, where 1 Å³ is 6.24 meV/GPa. It's the crystal's change of volume at a fixed number of sites. An atom's listed neighbours are only its nearest, and may leave out bonds that are over about a tenth longer. So these volumes and the series leave out the new site that a vacancy's atom may take elsewhere, which its formation volume and enthalpy would include. A charged defect's values depend on where its electrons go, and have the Fermi level tied to the valence band's top unless they name the conduction band. Where a strain splits either edge, dipoles and slopes take its mean. The barrier is the saddle's energy over the lowest form's, which needn't lie beside it, and leaves out the defect's formation. The migration dipole is the saddle's less the mean over the lowest form's orientations, and a positive migration volume means that pressure raises the barrier. Under biaxial strain the crystal is a film on the named plane with a free face, and under uniaxial stress a bar along the named direction with free sides, both by linear elasticity. Slopes are for the printed orientation under each equivalent plane or direction. The series takes at each sign the one that lowers the energy most, as if the defect could turn, and does so for the form and the saddle separately, so it gives the easiest copy of this hop, which needn't be enough for long-range travel. The barrier's slopes hold only while a strain splits the lowest form's orientations by less than kT.", "notes": ["Another saddle on the path lay within 0.15 eV of this one, and could become the highest under strain.", "Another form lay within 0.15 eV of the lowest, and could fall below it under strain.", "Another path's top lay within 0.15 eV of this saddle, and could come lower under strain.", "This charge needn't be the stable one at a given Fermi level.", "Without strain, one such path runs only within one plane, or any equivalent one, and the search found none as low that spreads further.", "At a biaxial strain of -2% in r²SCAN, the lowest form may have changed its form, as an atom moved 0.41 Å."], "host_crystal": {"space_group": "P6_3mc", "a_b_c_Å": {"r²SCAN": [3.236, 3.236, 5.211], "HSE06": [3.249, 3.249, 5.221], "PBEsol": [3.23, 3.23, 5.213]}, "volume_per_atom_Å3": {"r²SCAN": 11.81, "HSE06": 11.94, "PBEsol": 11.77}, "bulk_modulus_GPa": {"r²SCAN": 150, "HSE06": 145, "PBEsol": 145}, "elastic_constants_in_r²SCAN_GPa": {"C11": 210, "C12": 130, "C13": 113, "C33": 222, "C44": 38, "C66": 40}, "band_gap_eV": {"r²SCAN": 1.26, "HSE06": 2.52, "PBEsol": 0.72}, "gap_under_pressure_meV_per_GPa": {"r²SCAN": 10.3, "HSE06": 16.1, "PBEsol": 9.9}}, "lowest_form": {"charge": -2, "net_spin_μB": 0, "structure_in_r²SCAN": {"point_group_within_0.1_Å": "m", "in_words": "One Ca has 3 O at 2.11 to 2.22 Å, 2 O at 2.42 to 2.56 Å and 2 Zn at 2.98 to 2.99 Å, and lies 0.53 Å from a site of Zn, which in the perfect crystal has 4 neighbours at a mean 1.97 Å. A site of Zn, which in the perfect crystal has 4 neighbours at a mean 1.97 Å, is empty, with 3 O at 2.12 to 2.15 Å and 1 O at 2.55 Å from its middle. The host's other largest moves are O by 0.64 Å and Zn by 0.33 Å.", "nearest_atoms_Å": ["Ca -0.76 0.44 1.04", "O 1.03 -0.60 1.49", "O 2.50 0.59 -1.67", "O -1.05 0.61 -1.50", "O 0.75 -2.48 -1.70", "O -2.71 -0.59 0.85", "O -0.85 2.65 0.86", "O -0.90 0.51 3.45", "Zn -2.60 -0.48 -1.11", "Zn -0.89 2.50 -1.11", "Zn 0.77 -0.45 3.84"]}, "Bader_charges_and_volumes_in_r²SCAN": "Ca +1.55 e and 12.4 Å³; the perfect host's O -1.29 e and 13.1 Å³; the perfect host's Zn +1.29 e and 10.5 Å³", "elastic_dipole_eV": {"r²SCAN": [8.5, 8.8, -1.1, -0.9, 1.6, 0.2], "HSE06": [10.5, 10.8, 1.2, -0.9, 1.6, 0.2], "PBEsol": [7.9, 8.1, -1.1, -0.9, 1.5, 0.2]}, "relaxation_volume_Å3": {"r²SCAN": 5.6, "HSE06": 8.1, "PBEsol": 5.4}, "relaxation_volume_with_the_Fermi_level_at_the_conduction_band_Å3": {"r²SCAN": 2.3, "HSE06": 2.9, "PBEsol": 2.3}}, "saddle": {"charge": -2, "net_spin_μB": 0, "structure_in_r²SCAN": {"point_group_within_0.1_Å": "1", "in_words": "One Ca has 4 O at 2.14 to 2.23 Å, and lies 0.16 Å from a site of Zn, which in the perfect crystal has 4 neighbours at a mean 1.97 Å. One Zn lies between the sites, with 2 O at 1.79 to 1.85 Å. A site of Zn, which in the perfect crystal has 4 neighbours at a mean 1.97 Å, is empty, with 3 O at 1.94 to 2.09 Å and 1 O at 2.27 Å from its middle. A site of Zn, which in the perfect crystal has 4 neighbours at a mean 1.97 Å, is empty, with 2 O at 1.95 to 1.98 Å and 2 O at 2.16 to 2.25 Å from its middle. The host's other largest moves are O by 0.31 Å and O by 0.30 Å.", "nearest_atoms_Å": ["Ca -1.73 -1.67 1.10", "Zn 0.54 0.57 -0.67", "O 1.50 -0.02 0.72", "O -0.36 1.14 -2.18", "O -1.79 0.28 0.22", "O 2.98 1.07 -2.08", "O 1.38 -1.80 -2.15", "O -0.16 2.96 0.33", "O -0.04 -2.86 0.40", "O -1.85 -1.80 3.31", "O -3.54 -2.77 0.42", "O -0.25 1.00 3.35"]}, "Bader_charges_and_volumes_in_r²SCAN": "Ca +1.53 e and 12.4 Å³; Zn +1.27 e and 12.1 Å³", "elastic_dipole_eV": {"r²SCAN": [6.0, 7.3, 6.2, -2.1, 2.9, -0.1], "HSE06": [8.9, 10.2, 8.9, -2.0, 3.0, -0.1], "PBEsol": [5.4, 6.6, 5.8, -1.9, 2.7, -0.1]}, "relaxation_volume_Å3": {"r²SCAN": 6.9, "HSE06": 10.3, "PBEsol": 6.5}, "relaxation_volume_with_the_Fermi_level_at_the_conduction_band_Å3": {"r²SCAN": 3.6, "HSE06": 5.1, "PBEsol": 3.4}}, "hop": {"largest_moves_between_its_ends": "Zn by (1.6, -1.0, -2.5) Å", "barrier_eV": {"r²SCAN": 1.2, "HSE06": 1.23, "PBEsol": 1.12}, "migration_dipole_eV": {"r²SCAN": [-2.6, -1.3, 7.3, -2.1, 2.9, -0.1], "HSE06": [-1.7, -0.4, 7.7, -2.0, 3.0, -0.1], "PBEsol": [-2.6, -1.4, 6.9, -1.9, 2.7, -0.1]}, "migration_volume_Å3": {"r²SCAN": 1.3, "HSE06": 2.2, "PBEsol": 1.1}, "slopes_of_the_barrier": {"meV_per_%_of_biaxial_strain": {"(0 0 1)": {"r²SCAN": 113, "HSE06": 95, "PBEsol": 108}}, "meV_per_%_of_strain_under_uniaxial_stress": {"[1 0 0]": {"r²SCAN": 40, "HSE06": 36, "PBEsol": 38}, "[1 1 0]": {"r²SCAN": 26, "HSE06": 23, "PBEsol": 25}, "[0 1 0]": {"r²SCAN": 24, "HSE06": 21, "PBEsol": 23}}}, "classical_rates_with_an_assumed_prefactor_of_1e13_per_s": {"at_400_°C": {"log10_of_hops_per_s": {"r²SCAN": 4.0, "HSE06": 3.8, "PBEsol": 4.6}, "factor_at_1_GPa_of_pressure": {"r²SCAN": 0.87, "HSE06": 0.79, "PBEsol": 0.89}, "range_of_the_methods_in_decades": 0.9}}}, "agreement_of_the_methods": "Each of the defect's volumes and slopes has 3 methods. Of the 9 that aren't close to zero, they agree on every sign, and their range is a median 22% of the largest size.", "series_in_r²SCAN": {"hydrostatic_pressure": {"volume_change_%": [-1.5, 0.0, 1.5], "pressure_GPa": [2.33, 0.0, -2.17], "lowest_form": {"mean_distance_from_Ca_to_its_3_nearest_O_Å": [2.174, 2.18, 2.186], "mean_distance_from_an_empty_site_of_Zn_to_its_neighbours_Å": [2.201, 2.24, 2.277]}, "saddle": {"mean_distance_from_Ca_to_its_4_nearest_O_Å": [2.184, 2.192, 2.2], "mean_distance_from_an_empty_site_of_Zn_to_its_neighbours_less_any_that_has_left_its_site_Å": [2.052, 2.085, 2.119]}, "barrier_eV": [1.21, 1.197, 1.174]}, "biaxial_strain_on_(0 0 1)": {"strain_%": [-2.0, -1.0, 0.0, 1.0, 2.0], "stress_GPa": [-4.6, -2.27, 0.0, 2.19, 4.27], "volume_change_per_unit_strain": 0.98, "lowest_form": {"mean_distance_from_Ca_to_its_3_nearest_O_Å": [2.158, 2.166, 2.18, 2.193, 2.206], "mean_distance_from_an_empty_site_of_Zn_to_its_neighbours_Å": [2.114, 2.164, 2.24, 2.271, 2.299]}, "saddle": {"mean_distance_from_Ca_to_its_4_nearest_O_Å": [2.192, 2.19, 2.192, 2.196, 2.202], "mean_distance_from_an_empty_site_of_Zn_to_its_neighbours_less_any_that_has_left_its_site_Å": [2.037, 2.059, 2.085, 2.117, 2.148]}, "barrier_eV": [0.944, 1.072, 1.197, 1.292, 1.35]}, "uniaxial_stress_along_[1 0 0]_unless_another_is_named": {"strain_%": [-1.0, 0.0, 1.0], "stress_GPa": [-1.21, 0.0, 1.18], "volume_change_per_unit_strain": 0.26, "lowest_form": {"direction": ["[1 0 0]", null, "[1 1 0]"], "mean_distance_from_Ca_to_its_3_nearest_O_Å": [2.177, 2.18, 2.184], "mean_distance_from_an_empty_site_of_Zn_to_its_neighbours_Å": [2.231, 2.24, 2.248]}, "saddle": {"direction": ["[1 0 0]", null, "[0 1 0]"], "mean_distance_from_Ca_to_its_4_nearest_O_Å": [2.192, 2.192, 2.194], "mean_distance_from_an_empty_site_of_Zn_to_its_neighbours_less_any_that_has_left_its_site_Å": [2.079, 2.085, 2.094]}, "barrier_eV": [1.156, 1.197, 1.222]}}, "run_times": ["r²SCAN relaxation and search for lower states of the perfect supercell, in the DFT code (140 atoms): 112 s on 8 vCPUs (AMD EPYC).", "r²SCAN relaxation and search for lower states, in the DFT code (139 atoms): 396 s on 8 vCPUs (Intel Xeon).", "r²SCAN relaxations and searches for lower states under strain of the perfect supercell, in the DFT code, 5 runs (140 atoms): 156 to 310 s each on 8 vCPUs (AMD EPYC).", "r²SCAN relaxations and searches for lower states under strain, in the DFT code (139 atoms): 1,176 s on 8 vCPUs (AMD EPYC).", "r²SCAN saddle search and search for lower states, in the DFT code (139 atoms): 441 s on 8 vCPUs (AMD EPYC).", "r²SCAN saddle searches and searches for lower states under strain, in the DFT code (139 atoms): 829 s on 8 vCPUs (AMD EPYC).", "HSE06 relaxation and search for lower states of the perfect supercell, in the DFT code (140 atoms): 24 s on one H200.", "HSE06 relaxation and search for lower states, in the DFT code (139 atoms): 26 s on one H100.", "HSE06 saddle search and search for lower states, in the DFT code (139 atoms): 36 s on one H100.", "PBEsol relaxation and search for lower states of the perfect supercell, in the DFT code (140 atoms): 54 s on 8 vCPUs (AMD EPYC).", "PBEsol relaxation and search for lower states, in the DFT code (139 atoms): 105 s on 8 vCPUs (AMD EPYC).", "PBEsol saddle search and search for lower states, in the DFT code (139 atoms): 124 s on 8 vCPUs (AMD EPYC)."]}